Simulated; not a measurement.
{"formula": "MgInGa", "space_group": "Amm2", "property": "relaxed structure and formation energy", "method": {"name": "r²SCAN", "program": "dft", "known_error": "On alloys and other crystals with few anions or none in our tests, it missed measured formation enthalpies by 0.05 eV per atom and volumes by 1.5% on average. Its competing phases and elements may have used any of our builds. Put on one zero, their energies agreed within 0.13 meV per atom in nine of ten, but about one magnetic run in fifty ended in another state."}, "notes": ["The hull is built from a list of measured and predicted phases of these elements, in the same method. Most of those were relaxed by a learned potential and then loosely by DFT, which in a few left the potential's cell as it was.", "The states at the Fermi level are averaged over about 0.1 eV.", "A label such as Mg1 counts that element's sites, in the structure's order.", "The formation energy is relative to hcp Mg, tetragonal In and α-Ga."], "values": {"formation_energy_eV_per_atom": -0.054, "energy_above_hull_meV_per_atom": 90, "cohesive_energy_eV_per_atom": 2.37, "band_gap_eV": 0.0, "states_at_fermi_level_per_eV_per_atom": 0.37, "unenhanced_sommerfeld_coefficient_mJ_per_K2_per_mol_of_atoms": 0.88, "density_g_per_cm3": 5.5, "volume_Å3_per_atom": 21.02, "magnetic_order": "none", "dimensions_of_bonding": 3, "is_polar": true, "nearest_neighbours_Å": {"Mg–Ga": 2.97, "Mg–In": 3.03, "In–Ga": 3.05}, "neighbours": {"Mg1": "6 Ga (2 at 2.97 and 4 at 3.10 Å), 4 In (2 at 3.03 and 2 at 3.07 Å) and 2 Mg at 3.25 Å [cuboctahedron]", "Mg2": "4 Ga at 3.04 Å, 6 In (4 at 3.10 and 2 at 3.17 Å) and 2 Mg at 3.25 Å [cuboctahedron]", "In1": "4 Mg (2 at 3.03 and 2 at 3.17 Å), 6 Ga (2 at 3.05 and 4 at 3.09 Å) and 2 In at 3.17 Å [cuboctahedron]", "In2": "4 Ga (2 at 3.05 and 2 at 3.22 Å), 6 Mg (2 at 3.07 and 4 at 3.10 Å) and 2 In at 3.17 Å [cuboctahedron]", "Ga1": "4 Mg (2 at 2.97 and 2 at 3.04 Å), 6 In (4 at 3.09 and 2 at 3.22 Å) and 2 Ga at 3.18 Å [cuboctahedron]", "Ga2": "6 Mg (2 at 3.04 and 4 at 3.10 Å), 4 In at 3.05 Å and 2 Ga at 3.18 Å [cuboctahedron]"}, "lowest_mixture_of_other_formulas": [{"formula": "Mg2In5", "space_group": "P4/mbm", "share_of_atoms": 0.467, "formation_energy_eV_per_atom": -0.096, "structure_is_by_analogy": true}, {"formula": "MgGa2", "space_group": "P6_3/mmc", "share_of_atoms": 0.4, "formation_energy_eV_per_atom": -0.149, "structure_is_from": "the Materials Project"}, {"formula": "MgGa", "space_group": "Cmcm", "share_of_atoms": 0.133, "formation_energy_eV_per_atom": -0.173, "structure_is_by_analogy": true}], "energy_above_that_mixture_meV_per_atom": 74}, "structure": {"cell": {"a": 4.237, "b": 4.507, "c": 13.206}, "sites": [["Mg", "2a", 0, 0, 0], ["Mg", "2a", 0, 0, 0.3224], ["In", "2a", 0, 0, 0.6535], ["In", "2b", 0.5, 0, 0.8322], ["Ga", "2b", 0.5, 0, 0.1577], ["Ga", "2b", 0.5, 0, 0.4876]], "relaxed_in": "r²SCAN", "before_relaxation": {"source": "a calculated one from the Alexandria database", "space_group": "Pm", "cell": {"a": 4.458, "b": 4.433, "c": 6.967, "beta": 107.5}, "sites": [["Mg", "1a", 0, 0, 0], ["Mg", "1a", 0.3276, 0, 0.6511], ["In", "1a", 0.6564, 0, 0.3137], ["In", "1b", 0.8371, 0.5, 0.6688], ["Ga", "1b", 0.1602, 0.5, 0.3157], ["Ga", "1b", 0.4893, 0.5, 0.9823]]}}, "notes_on_the_results": {"notes": ["DFT reaches this structure both by itself and after a learned potential has taken the relaxation's first steps. No distortion of lower symmetry was looked for, except any that an order of spins or orbitals brings, so the crystal may be unstable against one.", "The crystal's relaxation began in space group Pm with 6 atoms in the primitive cell, and ended within 0.03 Å of the higher symmetry of space group Amm2.", "The crystal lies 90 meV per atom above another structure of this formula, one from Alexandria in space group F-43m. That structure has a formation energy of −0.144 eV per atom and 22.6 Å³ per atom, and is listed with 3 atoms in its primitive cell. On its own mesh of k-points, that structure's gap is zero in r²SCAN.", "No moments survive from a start with parallel spins."]}, "run_times": {"relaxation_and_ground_state": ["The learned potential PET-MAD, first guess at the structure, which DFT may not use (6 atoms): 10 s on 4 vCPUs (AMD EPYC).", "r²SCAN single point, 4 runs (6 atoms): from 20 s (280 k-points, light settings) to 25 s (80 k-points, spin-polarised) on 4 vCPUs (Intel Xeon), summing to 92 s.", "r²SCAN relaxation, 3 runs (6 atoms): from 12 s (672 k-points, 6 steps) to 19 s (288 k-points, 14 steps) on 16 vCPUs, summing to 44 s.", "r²SCAN relaxation (6 atoms, 120 k-points, 5 steps): 19 s on 4 vCPUs (Intel Xeon).", "r²SCAN single point with band energies (6 atoms, 324 k-points, bands at 492 k-points): 26 s on 16 vCPUs (Intel Xeon).", "Together these used 27 vCPU-minutes."]}}